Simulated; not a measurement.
{"formula": "C14H8Cl2F4Hg2O2", "space_group": "Cc", "property": "Bader charges", "method": {"name": "r²SCAN+rVV10, with Bader's analysis of the density", "program": "our DFT code", "known_error": "In our tests on over 100 crystals, our DFT code's and VASP's mean charges of an element differed by 0.01 e in the median, and by about 0.3 e at most, in perchlorates, where our DFT code's match a calculation with all the electrons."}, "notes": ["Sites are numbered by element in the order of the structure's list, and are given only where an element's atoms differ by 0.05 e or more.", "A Bader charge is not an oxidation state: in a salt it's usually smaller, and in an alloy it also counts how the atoms share the space.", "Our own script averages the atoms' charges, and gives any maximum of the density on a bond between two like atoms of a non-metal or metalloid to those atoms.", "The values leave out spin–orbit coupling.", "The remaining notes are on the crystal's structure and ground state.", "In a crystal of molecules, the gap in r²SCAN+rVV10 was typically 35 to 45% narrower than by G₀W₀ in our tests."], "structure": {"cell": {"a": 16.199, "b": 15.596, "c": 6.619, "beta": 109.9}, "sites": [["Hg", "4a", 0, 0.0777, 0], ["Hg", "4a", 0.1241, 0.1515, 0.5459], ["H", "4a", 0.1655, 0.4251, 0.9078], ["H", "4a", 0.2584, 0.4936, 0.0219], ["H", "4a", 0.2619, 0.4088, 0.8431], ["H", "4a", 0.2721, 0.1214, 0.147], ["H", "4a", 0.318, 0.3484, 0.5337], ["H", "4a", 0.3326, 0.0327, 0.4769], ["H", "4a", 0.3763, 0.2606, 0.8618], ["H", "4a", 0.3851, 0.103, 0.835], ["C", "4a", 0.0115, 0.26, 0.9108], ["C", "4a", 0.0237, 0.3474, 0.9409], ["C", "4a", 0.039, 0.2025, 0.0791], ["C", "4a", 0.0666, 0.378, 0.1463], ["C", "4a", 0.0825, 0.2332, 0.2867], ["C", "4a", 0.0956, 0.3207, 0.3165], ["C", "4a", 0.2367, 0.429, 0.9684], ["C", "4a", 0.2562, 0.291, 0.1203], ["C", "4a", 0.2927, 0.2402, 0.3201], ["C", "4a", 0.2963, 0.151, 0.3043], ["C", "4a", 0.3218, 0.2794, 0.5216], ["C", "4a", 0.3298, 0.1019, 0.4893], ["C", "4a", 0.3543, 0.23, 0.706], ["C", "4a", 0.3588, 0.1412, 0.6904], ["O", "4a", 0.2167, 0.2612, 0.9443], ["O", "4a", 0.272, 0.3754, 0.155], ["Cl", "4a", 0.1579, 0.0444, 0.8101], ["Cl", "4a", 0.439, 0.4412, 0.8976], ["F", "4a", -0.0056, 0.4016, 0.7764], ["F", "4a", 0.0792, 0.462, 0.178], ["F", "4a", 0.1363, 0.3537, 0.5123], ["F", "4a", 0.4702, 0.2676, 0.2084]], "relaxed_in": "r²SCAN+rVV10", "starting_structure": "a measured one from the Crystallography Open Database"}, "values": {"mean_charges_e": {"Hg": 0.74, "H": 0.07, "C": 0.29, "O": -1.19, "Cl": -0.52, "F": -0.68}, "charges_of_unlike_sites_e": {"C1": 0.55, "C2": 0.63, "C3": -0.07, "C4": 0.63, "C5": -0.08, "C6": 0.58, "C7": 0.44, "C8": 1.61, "C9": -0.03, "C10": -0.04, "C11": -0.03, "C12": -0.04, "C13": -0.01, "C14": -0.05, "O1": -1.23, "O2": -1.15}, "mean_basin_volumes_Å3": {"Hg": 24.7, "H": 6.6, "C": 9.4, "O": 15.8, "Cl": 28.8, "F": 15.7}}, "ground_state": {"method": "r²SCAN+rVV10", "program": "our DFT code", "energy_above_hull_meV_per_atom": 326, "magnetic_order": "none"}, "run_times": {"this_property": ["Our DFT code, r²SCAN+rVV10 single point with Bader charges (64 atoms, 75 k-points): 2.0 min on 16 vCPUs (Intel Xeon)."]}}